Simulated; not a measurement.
{"formula": "FeRh2S4", "space_group": "Fd-3m", "property": "band gap", "method": {"name": "HSE06, without phonons or spin–orbit coupling", "program": "dft", "known_error": "In our tests on 44 magnetic insulators of 3d metals, HSE06 missed the measured gap, mostly an edge of absorption, by 0.7 eV on average, and was usually too wide."}, "notes": ["HSE06's band edges were sought on its k-mesh, at points where the ground state's bands lie at or near their edges, and where its own levels pointed to a narrower gap. So a place that symmetry doesn't fix is usually taken from those bands, and is only rough.", "HSE06 can open a false gap in a magnetic chalcogenide, pnictide or intermetallic compound of V, Cr, Fe, Co or Ni that is really a metal, or make a real gap far too wide: in one of our tests three times the measured one.", "Coordinates of k are in the reciprocal axes of the conventional cell.", "The remaining notes are on the crystal's structure and ground state.", "r²SCAN's large moments can open a gap in a chalcogenide or pnictide of Fe, Co or Ni that is really a metal, as FeSe is, though a real gap may also be over twice as wide.", "r²SCAN can choose the wrong magnetic order, or give one to a crystal that really has none."], "caution": "The crystal's structure or ground state is in some doubt; see the notes after the results.", "structure": {"origin_choice": 2, "cell": {"a": 9.891}, "sites": [["Fe", "8a", 0.125, 0.125, 0.125], ["Rh", "16d", 0.5, 0.5, 0.5], ["S", "32e", 0.2602, 0.2602, 0.2602]], "relaxed_in": "r²SCAN", "starting_structure": "a calculated one from the Materials Project"}, "values": {"band_gap_eV": 1.5, "gap_type": "indirect", "valence_top_at": "L", "conduction_bottom_at": "near k = (1, 0.08, 0)", "least_direct_gap_eV": 1.65, "least_direct_gap_at": "near k = (1, 0.28, 0)"}, "ground_state": {"method": "r²SCAN", "program": "dft", "energy_above_hull_meV_per_atom": 0, "band_gap_eV": 0.27, "magnetic_order": "antiferromagnetic", "kind_of_order_is_decided_in_this_method": false}, "notes_on_the_results": {"notes": ["The remaining notes are on the crystal's structure and ground state.", "Learned potentials relaxed some other structures of this formula and put them higher, and DFT didn't calculate them, so one may still be lower.", "The magnetic order is undecided, since the states that were compared may fill their orbitals differently.", "A distortion to a lower symmetry strains the crystal by up to 0.4% and shifts atoms by up to 0.01 Å, which is averaged out in the structure that is given."]}, "run_times": {"this_property": ["HSE06 single point with band energies (14 atoms, 3×3×3 k-mesh, bands at 6 k-points, spin-polarised): 63 s on 16 vCPUs (Intel Xeon).", "PBEsol+U single point (14 atoms, 16 k-points, spin-polarised): 9 s on 4 vCPUs (Intel Xeon).", "PBEsol+U single point (14 atoms, 16 k-points, spin-polarised): 7 s on 16 vCPUs (Intel Xeon).", "PBEsol+U search for the lowest filling of the orbitals (14 atoms, 16 k-points, spin-polarised, light settings): 2.0 min on 4 vCPUs (Intel Xeon).", "HSE06 single point with band energies (14 atoms, 3×3×3 k-mesh, bands at 6 k-points, spin-polarised): 5.5 min on 16 vCPUs (Intel Xeon).", "Together these used 1.9 vCPU-hours."]}}